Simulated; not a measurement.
{"formula": "Cr3RhIr4", "space_group": "I4/mmm", "property": "magnetic ground state among collinear orders", "method": {"name": "r²SCAN", "program": "dft", "known_error": "On metals of V to Ni other than oxides and halides in our tests, it told rightly whether a magnet has a net moment or is an antiferromagnet in 82 of 96, made strong magnets' net moments 14% too large on average, and gave moments to 13 of 22 that have no magnetic order. Its competing phases and elements may have used any of our builds. Put on one zero, their energies agreed within 0.13 meV per atom in nine of ten, but about one magnetic run in fifty ended in another state."}, "notes": ["The moments are spins alone, and a site's is that within a sphere whose radius is about 0.4 of its atom's shortest bond.", "A label such as Cr1 counts that element's sites, in the structure's order.", "The values with spin–orbit coupling rest on a further run, with no atom moved and the spins started along c. All the others leave it out.", "Plain r²SCAN's moments in the antiferromagnetic metals that we tested were about right where the measured ones are large, but 1 to 2 μB too high where those are about 2 μB or less. Plain r²SCAN also gives moments, small or large, to many metals that have no magnetic order.", "r²SCAN's large moments on Cr made several metals' volumes over 5% too large in our tests."], "caution": "Some of these results are doubtful; see the notes after them.", "values": {"magnetic_order": "antiferromagnetic", "kind_of_order_is_decided_in_this_method": true, "net_moment_μB_per_formula_unit": 0.0, "site_moments_μB": {"Cr1": [2.55, -2.55], "Cr2": [2.61, -2.61], "Rh": [0.47, -0.47], "Ir": [0.19, -0.19]}, "with_spin_orbit": {"sizes_of_spin_moments_μB": {"Cr": 2.58, "Rh": 0.42, "Ir": 0.18}}, "without_it_on_the_same_k_points": {"sizes_of_spin_moments_μB": {"Cr": 2.58, "Rh": 0.45, "Ir": 0.19}}, "list_of_orders": [{"order": "the ground state's order (spins opposed in all of the Cr2–Cr2 pairs at 2.71 Å, none of the Cr1–Cr2 pairs at 3.69 Å and none of the Cr1–Cr1 pairs at 3.83 Å)", "energy_meV_per_magnetic_atom": -198}, {"order": "spins opposed in all of the Cr2–Cr2 pairs at 2.71 Å, half of the Cr1–Cr2 pairs at 3.69 Å and none of the Cr1–Cr1 pairs at 3.83 Å", "energy_meV_per_magnetic_atom": -141}, {"order": "spins opposed in half of the Cr2–Cr2 pairs at 2.71 Å, all of the Cr1–Cr2 pairs at 3.69 Å and all of the Cr1–Cr1 pairs at 3.83 Å", "energy_meV_per_magnetic_atom": -108}, {"order": "parallel spins", "energy_meV_per_magnetic_atom": 0}]}, "structure": {"cell": {"a": 3.806, "c": 15.09}, "sites": [["Cr", "2a", 0, 0, 0], ["Cr", "4e", 0, 0, 0.2485], ["Rh", "2b", 0, 0, 0.5], ["Ir", "8g", 0, 0.5, 0.1256]], "relaxed_in": "r²SCAN", "starting_structure": "a calculated one from the Alexandria database"}, "ground_state": {"method": "r²SCAN", "program": "dft", "energy_above_hull_meV_per_atom": 0}, "notes_on_the_results": {"notes": ["By their coarse meshes of k-points, the list's energies can be several meV off.", "Spins are opposed in all of the Cr2–Cr2 pairs at 2.69 Å and in none of the Cr1–Cr2 pairs at 3.75 Å. The spins form alternating (100) layers, 1.9 Å apart.", "This is the lowest state found from 11 collinear starts. The list's distances and energies, per Cr, are from rougher runs with fewer k-points, on the structure relaxed from parallel spins. With the two compared states relaxed and with the full k-points, this state lies 224 meV per Cr below parallel spins. The list leaves out further states, from −80 up."]}}